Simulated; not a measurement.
{"material": "TiN(001) on TiSi₂(111) (C49 structure)", "family": "metal films on silicides and a germanide", "design": {"metal": "TiN(001)", "substrate": "C49-TiSi2(111)"}, "interface": "TiN(001) on TiSi₂(111) (C49 structure)", "metal_structure": "rock salt", "model": "A clean film on a clean face, at 0 K. It is strained to a common cell with at least six of its atoms to a layer, and never to a smaller one or a multiple of that, even where the two lattices match, so it usually meets the face at many different sites. The work of adhesion is the work to part them, or twice the metal's surface energy if that is less. The contact angle follows from it by the Young–Dupré equation.", "method": "r²SCAN+rVV10 with PAW at 450 eV, in the DFT code. The learned potential PET-MAD searched for the face's reconstruction and the film's placing, and DFT relaxed the lowest that it found, with the ceramic's lower half held and the film's outer layers rigid. There is no dipole correction. Each material's crystal and surface energy, and an insulator's band edges, were calculated once beforehand, and aren't among this design's timed runs.", "check_against_measurements": {"summary": "No measurement of wetting was found for these crystals, so the values are unchecked. On insulating oxides and halides, the same method's changes were 0.73 J/m² off, against 0.84 for predicting none.", "properties": {}}, "known_limit": "The work to part is the strained film's, while the metal's surface energy is the unstrained one. The contact angle, the cap on the work of adhesion and any interface energy therefore mix the two, and may be biased where the strain changes the film's area by over 5%, as it does in this cell. The size of that bias wasn't calculated.", "warnings": ["The film is perfectly ordered, and none of its elements is let gather at a face. Its contact angle is only formal."], "caution": "Some of these results are doubtful; see the notes after them.", "work_of_adhesion_J_per_m2": 1.67, "work_to_part_J_per_m2": 1.67, "work_to_part_before_sides_relax_J_per_m2": 2.45, "work_to_part_by_PET_MAD_J_per_m2": 1.02, "given_back_as_sides_relax_J_per_m2": {"film": 0.26, "ceramic": 0.53}, "contact_angle_degrees": 94, "metal_surface_energy_J_per_m2": 1.78, "ceramic_surface_energy_mean_of_both_faces_J_per_m2": 1.95, "first_layer_above_highest_ceramic_atom_angstrom": 1.78, "first_layer_to_nearest_ceramic_atom": {"N–Si": {"least_angstrom": 1.8, "mean_angstrom": 2.43, "film_atoms": 7, "film_atoms_near_the_least": 4, "near_means_within_angstrom": 0.35}, "N–Ti": {"least_angstrom": 2.27, "mean_angstrom": 3.49, "film_atoms": 7, "film_atoms_near_the_least": 1, "near_means_within_angstrom": 0.35}, "Ti–Si": {"least_angstrom": 2.43, "mean_angstrom": 2.72, "film_atoms": 7, "film_atoms_near_the_least": 4, "near_means_within_angstrom": 0.35}, "Ti–Ti": {"least_angstrom": 2.97, "mean_angstrom": 3.34, "film_atoms": 7, "film_atoms_near_the_least": 4, "near_means_within_angstrom": 0.35}}, "in_the_top_angstrom_of_a_cell_of_the_bare_face": "3 Si and 1 Ti", "area_angstrom2": 68.6, "film_principal_strains": [0.0699, 0.0266], "angle_as_laid_between_film_shortest_in_plane_bond_and_face_shortest_repeat_degrees": 26.4, "k_mesh": [4, 3, 1], "crystals": ["TiSi₂ is indexed in Cmcm, with a = 3.521 Å, b = 13.469 Å, c = 3.562 Å, as DFT relaxed it. It started from the Materials Project's entry mp-1077503, which PET-MAD relaxed first."], "structure_relaxed_by_PET_MAD": {"cell_angstrom": [[-6.961, 0.0, 0.0], [-1.781, -9.859, 0.0], [0.0, 0.0, 28.381]], "elements": ["Si", "Si", "Ti", "Ti", "Ti", "Ti", "Si", "Si", "Si", "Si", "Si", "Si", "Si", "Si", "Ti", "Ti", "Ti", "Ti", "Si", "Si", "Si", "Si", "Si", "Si", "Si", "Si", "Ti", "Ti", "Ti", "Ti", "Si", "Si", "Si", "Si", "Si", "Si", "Si", "Si", "Ti", "Ti", "Ti", "Ti", "Si", "Si", "Si", "Si", "Si", "Si", "Ti", "Ti", "Ti", "Ti", "Ti", "Ti", "Ti", "N", "N", "N", "N", "N", "N", "N", "Ti", "Ti", "Ti", "Ti", "Ti", "Ti", "Ti", "N", "N", "N", "N", "N", "N", "N", "Ti", "Ti", "Ti", "Ti", "Ti", "Ti", "Ti", "N", "N", "N", "N", "N", "N", "N", "Ti", "Ti", "Ti", "Ti", "Ti", "Ti", "Ti", "N", "N", "N", "N", "N", "N", "N"], "positions_angstrom": [[-7.189, -1.939, 5.5], [-8.08, -6.868, 5.5], [-1.224, -4.316, 5.846], [-2.115, -9.245, 5.846], [-4.807, -1.156, 6.572], [-5.698, -6.085, 6.572], [-5.683, -3.538, 6.356], [-6.574, -8.467, 6.356], [-2.384, -0.308, 7.154], [-3.274, -5.237, 7.154], [-2.83, -2.762, 7.19], [-3.721, -7.691, 7.19], [-7.198, -4.496, 8.098], [-8.089, -9.425, 8.098], [-0.412, -1.949, 8.179], [-1.303, -6.878, 8.179], [-4.742, -3.685, 8.912], [-5.633, -8.614, 8.912], [-4.794, -1.136, 9.05], [-5.685, -6.065, 9.05], [-2.362, -2.85, 9.744], [-3.253, -7.779, 9.744], [-1.926, -0.384, 9.746], [-2.817, -5.313, 9.746], [-6.439, -2.077, 10.55], [-7.271, -7.065, 10.498], [-7.4, -4.471, 10.661], [-8.294, -9.402, 10.698], [-3.844, -1.309, 11.391], [-4.738, -6.241, 11.352], [-4.946, -3.662, 11.454], [-5.784, -8.631, 11.594], [-1.481, -0.496, 12.268], [-2.37, -5.38, 12.195], [-1.942, -2.923, 12.227], [-2.891, -7.854, 12.149], [-6.437, -4.63, 13.176], [-7.123, -9.61, 13.367], [-6.491, -2.094, 13.128], [-7.351, -6.987, 12.951], [-3.908, -3.879, 13.646], [-4.61, -8.895, 14.196], [-4.19, -1.559, 14.715], [-4.945, -6.27, 13.929], [-1.621, -3.101, 14.815], [-2.111, -8.01, 14.291], [-0.617, -0.511, 14.802], [-2.592, -5.628, 14.869], [-11.094, -10.759, 16.646], [-12.534, -13.662, 16.656], [-14.029, -16.466, 16.643], [-15.489, -19.079, 16.631], [-15.129, -12.294, 16.633], [-9.503, -15.057, 16.718], [-11.367, -17.845, 16.699], [-10.327, -12.912, 16.626], [-11.792, -15.714, 16.637], [-13.42, -18.546, 16.504], [-13.123, -11.506, 16.586], [-14.541, -14.34, 16.644], [-16.055, -17.102, 16.68], [-8.892, -10.147, 16.585], [-8.884, -10.114, 18.674], [-10.354, -12.892, 18.686], [-11.851, -15.727, 18.708], [-13.38, -18.556, 18.68], [-13.084, -11.501, 18.684], [-14.539, -14.324, 18.723], [-16.065, -17.138, 18.728], [-10.982, -10.8, 18.689], [-12.45, -13.615, 18.674], [-13.95, -16.441, 18.684], [-15.496, -19.249, 18.651], [-15.193, -12.212, 18.656], [-9.717, -15.019, 18.706], [-11.245, -17.848, 18.702], [-10.96, -10.801, 20.769], [-12.463, -13.618, 20.769], [-13.966, -16.435, 20.769], [-15.47, -19.252, 20.769], [-15.192, -12.21, 20.769], [-9.734, -15.026, 20.769], [-11.238, -17.843, 20.769], [-10.347, -12.914, 20.769], [-11.85, -15.731, 20.769], [-13.354, -18.547, 20.769], [-13.076, -11.506, 20.769], [-14.579, -14.322, 20.769], [-16.082, -17.139, 20.769], [-8.844, -10.097, 20.769], [-8.844, -10.097, 22.881], [-10.347, -12.914, 22.881], [-11.85, -15.731, 22.881], [-13.354, -18.547, 22.881], [-13.076, -11.506, 22.881], [-14.579, -14.322, 22.881], [-16.082, -17.139, 22.881], [-10.96, -10.801, 22.881], [-12.463, -13.618, 22.881], [-13.966, -16.435, 22.881], [-15.47, -19.252, 22.881], [-15.192, -12.21, 22.881], [-9.734, -15.026, 22.881], [-11.238, -17.843, 22.881]]}, "structure_relaxed_by_DFT": {"cell_angstrom": [[-6.961, 0.0, 0.0], [-1.781, -9.859, 0.0], [0.0, 0.0, 28.381]], "elements": ["Si", "Si", "Ti", "Ti", "Ti", "Ti", "Si", "Si", "Si", "Si", "Si", "Si", "Si", "Si", "Ti", "Ti", "Ti", "Ti", "Si", "Si", "Si", "Si", "Si", "Si", "Si", "Si", "Ti", "Ti", "Ti", "Ti", "Si", "Si", "Si", "Si", "Si", "Si", "Si", "Si", "Ti", "Ti", "Ti", "Ti", "Si", "Si", "Si", "Si", "Si", "Si", "Ti", "Ti", "Ti", "Ti", "Ti", "Ti", "Ti", "N", "N", "N", "N", "N", "N", "N", "Ti", "Ti", "Ti", "Ti", "Ti", "Ti", "Ti", "N", "N", "N", "N", "N", "N", "N", "Ti", "Ti", "Ti", "Ti", "Ti", "Ti", "Ti", "N", "N", "N", "N", "N", "N", "N", "Ti", "Ti", "Ti", "Ti", "Ti", "Ti", "Ti", "N", "N", "N", "N", "N", "N", "N"], "positions_angstrom": [[-7.189, -1.939, 5.5], [-8.08, -6.868, 5.5], [-1.224, -4.316, 5.846], [-2.115, -9.245, 5.846], [-4.807, -1.156, 6.572], [-5.698, -6.085, 6.572], [-5.683, -3.538, 6.356], [-6.574, -8.467, 6.356], [-2.384, -0.308, 7.154], [-3.274, -5.237, 7.154], [-2.83, -2.762, 7.19], [-3.721, -7.691, 7.19], [-7.198, -4.496, 8.098], [-8.089, -9.425, 8.098], [-0.412, -1.949, 8.179], [-1.303, -6.878, 8.179], [-4.742, -3.685, 8.912], [-5.633, -8.614, 8.912], [-4.794, -1.136, 9.05], [-5.685, -6.065, 9.05], [-2.362, -2.85, 9.744], [-3.253, -7.779, 9.744], [-1.926, -0.384, 9.746], [-2.817, -5.313, 9.746], [-6.415, -2.084, 10.559], [-7.248, -7.062, 10.525], [-7.394, -4.479, 10.67], [-8.279, -9.409, 10.697], [-3.841, -1.315, 11.403], [-4.741, -6.24, 11.36], [-4.945, -3.664, 11.465], [-5.768, -8.63, 11.619], [-1.48, -0.502, 12.276], [-2.357, -5.392, 12.186], [-1.933, -2.92, 12.235], [-2.863, -7.854, 12.13], [-6.383, -4.628, 13.201], [-7.138, -9.585, 13.397], [-6.467, -2.085, 13.156], [-7.34, -6.976, 13.006], [-3.865, -3.882, 13.638], [-4.61, -8.866, 14.189], [-4.222, -1.571, 14.68], [-4.892, -6.244, 13.964], [-1.586, -3.185, 14.767], [-2.135, -8.019, 14.296], [-0.648, -0.528, 14.77], [-2.509, -5.646, 14.806], [-11.122, -10.805, 16.582], [-12.576, -13.736, 16.605], [-14.033, -16.482, 16.614], [-15.463, -19.072, 16.597], [-15.091, -12.351, 16.57], [-9.491, -15.092, 16.665], [-11.467, -17.899, 16.658], [-10.32, -12.951, 16.568], [-11.793, -15.759, 16.577], [-13.451, -18.57, 16.455], [-13.136, -11.546, 16.541], [-14.547, -14.368, 16.592], [-16.035, -17.128, 16.646], [-8.907, -10.156, 16.54], [-8.902, -10.147, 18.617], [-10.348, -12.912, 18.627], [-11.802, -15.744, 18.657], [-13.364, -18.588, 18.624], [-13.088, -11.534, 18.626], [-14.566, -14.344, 18.679], [-16.125, -17.172, 18.688], [-10.989, -10.83, 18.631], [-12.461, -13.648, 18.612], [-13.958, -16.459, 18.638], [-15.5, -19.267, 18.587], [-15.201, -12.234, 18.593], [-9.725, -15.046, 18.65], [-11.247, -17.868, 18.656], [-10.968, -10.823, 20.709], [-12.471, -13.64, 20.709], [-13.975, -16.456, 20.709], [-15.478, -19.273, 20.709], [-15.2, -12.231, 20.709], [-9.743, -15.048, 20.709], [-11.246, -17.865, 20.709], [-10.355, -12.935, 20.71], [-11.859, -15.752, 20.71], [-13.362, -18.569, 20.71], [-13.084, -11.527, 20.71], [-14.588, -14.344, 20.71], [-16.091, -17.16, 20.71], [-8.852, -10.119, 20.71], [-8.852, -10.119, 22.822], [-10.355, -12.936, 22.822], [-11.859, -15.752, 22.822], [-13.362, -18.569, 22.822], [-13.084, -11.527, 22.822], [-14.588, -14.344, 22.822], [-16.091, -17.161, 22.822], [-10.968, -10.823, 22.822], [-12.471, -13.64, 22.822], [-13.975, -16.456, 22.822], [-15.478, -19.273, 22.822], [-15.2, -12.231, 22.822], [-9.743, -15.048, 22.822], [-11.246, -17.865, 22.822]]}, "notes_on_the_results": {"warnings": ["The ceramic's top, from which the height is taken, is at its highest Si, and 0.24 Å above the bare face's. Of the atoms in its outer 1 Å, 4 of 6 Si have risen by 0.20 to 0.55 Å, 1 of 2 Ti has risen by 0.41 Å, 2 of 6 Si have sunk by 0.16 to 0.27 Å and 1 of 2 Ti has sunk by 0.14 Å."]}, "run_times": ["search of a film's placings with PET-MAD (104 atoms): 74 s on 16 vCPUs (AMD EPYC).", "r²SCAN+rVV10 relaxation of a slab, 5 runs (48 to 104 atoms): 35 to 543 s each on 16 vCPUs (AMD EPYC, Intel Xeon)."]}